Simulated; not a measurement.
{"formula": "Rb3Sc(OH)6", "space_group": "R-3c", "property": "band gap under pressure", "method": {"name": "r²SCAN, from cells of slightly less and more volume with the shape and atoms relaxed, at 0 K", "program": "dft", "known_error": "In our tests of r²SCAN on nine mostly stiff crystals without moments, the gap's dE/d ln V was on average 1.0 eV from the measured one and its dE/dP 7 meV per GPa, though a soft crystal's error per GPa can be many times that."}, "notes": ["The remaining notes are on the crystal's structure and ground state.", "The gap in r²SCAN is typically 20 to 30% too narrow, by our tests."], "values": {"gap_slope_with_pressure_meV_per_GPa": 142, "gap_slope_with_log_volume_eV": -3.66, "least_direct_gap_slope_with_log_volume_eV": -3.66, "hydrostatic_bulk_modulus_GPa": 25.8}, "structure": {"cell": {"a": 11.376, "c": 11.408}, "sites": [["Rb", "18e", 0.3792, 0, 0.25], ["Sc", "6b", 0, 0, 0], ["O", "36f", 0.0162, 0.1603, 0.3913], ["H", "36f", 0.0563, 0.158, 0.3177]], "relaxed_in": "r²SCAN", "starting_structure": "a calculated one from the Materials Project"}, "ground_state": {"method": "r²SCAN", "program": "dft", "energy_above_hull_meV_per_atom": 10, "band_gap_eV": 4.4, "magnetic_order": "none"}, "notes_on_the_results": {"notes": ["With 2% less and more volume (steps of 0.02 in ln V), and the shape and atoms relaxed, the pressure changes by +0.55 and −0.48 GPa, which is a bulk modulus of 25.8 GPa. Each 1% of volume changes a by 0.25% and c by 0.51%.", "The r²SCAN gap changes by +74 meV when squeezed and by −72 meV when stretched, so dE/d ln V is −3.66 eV and dE/dP is 141.8 meV per GPa.", "The gap stays direct, so the least direct gap has nearly the same slope."]}, "run_times": {"this_property": ["r²SCAN relaxation in a fixed cell, 5 runs (32 atoms, 100 k-points): from 11 s (1 step) to 27 s (5 steps) on 16 vCPUs (AMD EPYC), summing to 81 s.", "r²SCAN single point with band energies, 3 runs (32 atoms, 3×3×3 k-mesh, bands at 24 k-points): 5 to 8 s each on 16 vCPUs (AMD EPYC), summing to 20 s.", "Together these used 27 vCPU-minutes."]}}